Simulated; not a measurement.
{"formula": "Ca3HfZr2N6", "space_group": "C2/m", "property": "point defect", "of": {"defect": "Zr vacancy"}, "method": {"name": "r²SCAN supercell at one k-point, searched from several starting structures in PBEsol, corrected for its size, and set against HSE06's band edges", "program": "VASP 6.6.1, with our DFT code for the band edges and the permittivity, and pydefect 0.10.1 for the correction"}, "notes": ["Charges from +2 to −4 were calculated, in a supercell of 72 atoms whose images lie 9.9 Å apart. There, at one mean-value k-point, away from Γ, VASP relaxed 58 defect structures with PBEsol, and then, with r²SCAN, the best at each charge that the defect held. A relaxation stops, often at its first step in the second functional, once it is predicted to gain under 4 meV more in the first or 8 meV in the second, and that gain is counted. One that runs out of steps may have up to 50 meV left. The size correction (after Kumagai and Oba) uses a static permittivity of 29 to 93 by axis.", "At a charge of −2 or above, the vacancy's holes can bond the anions around it in many ways. So further starting structures brought those anions together, or moved one towards the empty site. The most promising new structures, if any, were also relaxed in r²SCAN, and count where it finds them clearly lower. A still lower one isn't ruled out.", "N₂ is taken as no richer than at 1000 K and 1 bar, and all else is at 0 K."], "caution": "Some of these results are doubtful; see the notes after them.", "structure": {"cell": {"a": 14.691, "b": 3.3, "c": 6.767, "beta": 105.31}, "sites": [["Ca", "2a", 0, 0, 0], ["Ca", "4i", 0.3335, 0, 0.6664], ["Hf", "2c", 0, 0, 0.5], ["Zr", "4i", 0.3337, 0, 0.1672], ["N", "4i", 0.1578, 0, 0.6016], ["N", "4i", 0.1744, 0, 0.0638], ["N", "4i", 0.4927, 0, 0.2718]], "relaxed_in": "r²SCAN", "starting_structure": "a calculated one from the Alexandria database"}, "values": {"host_band_gap_eV": 1.41, "stable_charges": [2, -3, -4], "further_charges_may_be_stable": true, "transition_levels": [{"charges": "+2/-3", "above_valence_band_eV": 0.85, "below_conduction_band_eV": 0.56}, {"charges": "-3/-4", "above_valence_band_eV": 0.86, "below_conduction_band_eV": 0.55}], "formation_energy_with_fermi_level_at_valence_band_top_eV": {"+2": 4.89, "0": 7.27, "-2": 9.02, "-3": 9.16, "-4": 10.02}, "formation_energy_with_fermi_level_in_mid_gap_eV": 6.3, "growth_for_these_energies": {"favours_the_defect": "most", "chemical_potentials_from_elements_at_0_K_eV": {"Zr": -4.06}, "in_equilibrium_with": ["N₂ gas at 1000 K and 1 bar", "solid CaHfN₂ from the Materials Project", "solid CaZrN₂ from the Materials Project", "solid Ca₄HfN₄ from the Materials Project"]}, "opposite_growth": {"chemical_potentials_from_elements_at_0_K_eV": {"Zr": -0.83}, "in_equilibrium_with": ["elemental Ca", "solid CaZrN₂ from the Materials Project", "solid CaZr₂N₃ from our own calculations"], "adds_to_formation_energy_eV": 3.23}, "unpaired_electrons": {"+2": 0, "-3": 1, "-4": 0}, "capture_of_a_carrier": {"charge_before": -4, "captures": "hole", "zero_phonon_line_eV": 0.86, "relaxation_energy_eV": 0.42, "mean_phonon_energy_meV": 37, "huang_rhys_factor": 11.2, "classical_barrier_to_nonradiative_capture_eV": 0.12, "emission_peak_if_radiative_eV": 0.45, "emission_width_at_300_K_eV": 0.37}}, "ground_state": {"method": "r²SCAN", "program": "our DFT code", "energy_above_hull_meV_per_atom": 1, "magnetic_order": "none"}, "notes_on_the_results": {"notes": ["Aligned by the mean electrostatic potential, HSE06's valence-band top lies 0.45 eV below r²SCAN's, and its conduction-band bottom 0.12 eV above r²SCAN's, whose gap is 0.85 eV with the supercell's settings. These values leave out spin–orbit coupling, which narrows the ground state's gap by 0.02 eV. Unless it is said below, a deep level stays put while those edges move, so its depth changes by that edge's shift.", "The level (+2/−3) takes more than one electron at once (negative U), and there the charge +1 lies 0.27 eV higher with its electron self-trapped (and its self-interaction taken out), 0 lies 0.67 eV higher, −1 lies 1.29 eV higher and −2 lies 0.71 eV higher.", "At a charge of −4, its 6 nearest N (at first 2.26 Å away) move about 0.2 Å outwards. At a charge of −3, with one unpaired electron and 52% of the atoms' spin on one N, its 6 nearest N (at first 2.26 Å away) move about 0.2 Å outwards. At a charge of +2, one N atom nearby moves 2.0 Å, and then has 2 N at 1.34 Å.", "At a charge of 0 it or the atoms near it can rearrange, but the best such structure that was found misses being stable by 0.67 eV where it comes nearest: one N atom nearby moves 2.0 Å, into the empty site, and then has 1 N at 1.28 Å.", "At a charge of −4 the defect can capture a hole from the valence-band top, which frees 0.86 eV. The atoms then move, by 1.9 amu^½ Å in mass-weighted distance, and give 0.42 eV to phonons, so the emission peaks at 0.45 eV. Of that relaxation, 0.26 eV is the correction for the cell's size, mostly for the ions' polarisation beyond it. The motion and its forces are only those within the cell. By the forces that set off that motion, the phonons' mean energy is 37 meV, and so the Huang–Rhys factor is 11. That makes the band 0.29 eV wide at half its height in the cold, and 0.37 eV at 300 K. The two states' parabolas cross 0.12 eV up, which is the classical barrier to capture without light. Any error in HSE06's gap passes into these energies. Stiff modes rule the phonons' mean energy, so the Huang–Rhys factor is a lower bound. In our tests in GaN, this method's emission peaks were 0.15 to 0.9 eV too low.", "With the Fermi level at the conduction-band bottom, Ca on Zr's site and a distant vacancy of Ca together cost 1.9 eV less, so there this vacancy may turn into such a pair.", "With the Fermi level at the valence-band top, the formation energy is 6.02 eV at a charge of +1 and 8.74 eV at −1. By these runs those charges are never stable.", "The size correction reaches 2.0 eV, so the energy at a charge of −4 is less sure. Only the nearest neighbours are listed, so longer bonds may be left out.", "The remaining notes are on the crystal's structure and ground state.", "At its size, the gap in r²SCAN is typically 20 to 40% too narrow, by our tests, and can be under half the real one."], "on_the_method": {"known_error": "This sort of defect wasn't checked systematically, but donors' levels deeper than 0.1 eV were 0.4 eV from measured ones on average, and anion vacancies' 0.6 eV; formation energies were 0.5 eV off for Schottky and Frenkel pairs, nearly all in halides, and a like calculation of neutral oxygen vacancies was 0.8 eV off."}}, "run_times": {"this_property": ["Our DFT code, r²SCAN single point (12 atoms, 64 k-points): 11 s on 4 vCPUs (AMD EPYC).", "Our DFT code, HSE06 single point with band energies (12 atoms, 96 k-points, bands at 2 k-points): 52 min on 16 vCPUs (AMD EPYC).", "Our DFT code, r²SCAN single point with band energies (12 atoms, 135 k-points, bands at 4 k-points): 20 s on 4 vCPUs (Intel Xeon).", "Our DFT code, r²SCAN DFPT Γ-point phonons, permittivity and Born charges with their ground state (12 atoms, 160 k-points, further k-points of its own for the field's response): 89 s on 16 vCPUs (AMD EPYC).", "pydefect, finite-size charge corrections, 61 runs: 2 to 8 s each on 4 vCPUs, summing to 2.7 min.", "Its runs, timed or not, include those on the perfect crystal, and any on an element, but not those behind its hull of competing phases."]}}